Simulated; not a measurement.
{"formula": "CsSH", "space_group": "I4/m", "property": "band gap under pressure", "method": {"name": "r²SCAN+rVV10, from cells of slightly less and more volume with the shape and atoms relaxed, at 0 K", "program": "our DFT code", "known_error": "In our tests of r²SCAN on nine mostly stiff crystals without moments, the gap's dE/d ln V was on average 1.0 eV from the measured one and its dE/dP 7 meV per GPa, though a soft crystal's error per GPa can be many times that."}, "notes": ["The remaining notes are on the crystal's structure and ground state.", "The gap in r²SCAN+rVV10 is typically 20 to 30% too narrow, by our tests."], "caution": "Some of these results are doubtful; see the notes after them.", "structure": {"cell": {"a": 8.164, "c": 9.072}, "sites": [["Cs", "4d", 0, 0.5, 0.25], ["Cs", "4e", 0, 0, 0.2317], ["H", "8h", 0.2592, 0.418, 0], ["S", "8h", 0.2519, 0.7415, 0]], "relaxed_in": "r²SCAN+rVV10", "starting_structure": "a calculated one from the Materials Project"}, "values": {"gap_slope_with_pressure_meV_per_GPa": -51.1, "gap_slope_with_log_volume_eV": 0.93, "least_direct_gap_slope_with_log_volume_eV": 0.93, "hydrostatic_bulk_modulus_GPa": 18.2}, "ground_state": {"method": "r²SCAN+rVV10", "program": "our DFT code", "energy_above_hull_meV_per_atom": 0, "band_gap_eV": 3.81, "magnetic_order": "none"}, "notes_on_the_results": {"notes": ["With 2% less and more volume (steps of 0.02 in ln V), and the shape and atoms relaxed, the pressure changes by +0.38 and −0.35 GPa, which is a bulk modulus of 18.2 GPa. Each 1% of volume changes a by 0.36% and c by 0.27%.", "The r²SCAN+rVV10 gap changes by −19 meV when squeezed and by +19 meV when stretched, so dE/d ln V is 0.93 eV and dE/dP is −51.1 meV per GPa.", "The gap stays direct, so the least direct gap has nearly the same slope.", "A slope of under 1 eV in the volume is within the method's error, so even its sign is unsure.", "The remaining notes are on the crystal's structure and ground state.", "Only estimates put some other structures of this formula higher, so one may still be lower. They rest partly on a stored DFT result in VASP's r²SCAN, shifted by a fit to the scale of our DFT code's r²SCAN+rVV10, and partly on a structure that a learned potential relaxed, and DFT didn't."]}, "run_times": {"this_property": ["Our DFT code, r²SCAN+rVV10 relaxation in a fixed cell, 5 runs (12 atoms, 5×5×5 k-mesh): from 7 s to 11 s (both of those: 4 steps) on 16 vCPUs (AMD EPYC), summing to 44 s.", "Our DFT code, r²SCAN+rVV10 single point with band energies, 3 runs (12 atoms, bands at 14 k-points): from 8 s (32 k-points) to 11 s (3×3×3 k-mesh) on 4 vCPUs (AMD EPYC), summing to 29 s.", "Together these used 14 vCPU-minutes."]}}